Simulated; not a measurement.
{"material": "amorphous SiO₂/largely crystalline HfO₂ with an oxide layer of 75% Nb and 25% Zr", "family": "dipole layers between amorphous silica and largely crystalline hafnia", "design": {"dopant": "Nb", "codopant": "Zr", "share": 25}, "added_cations_1e14_per_cm2": {"Nb": 5.44, "Zr": 1.81}, "method": "Learned potentials made this structure. NEP89 quenched the two films, and PET-MAD relaxed them, and then, with every mass set to 25 u, melted the middle of the stack at 5000 K, held it at 3200 K for 4.5 ps, cooled it to 1400 K in 9 ps and then to 100 K, and relaxed it. r²SCAN at 500 eV (PAW, Γ point, dipole correction) then relaxed it for up to 12 steps, towards 0.12 eV/Å. Atoms tagged 0 stayed where the potentials put them, and those tagged 2 moved as one body. The undoped stacks' and crystalline oxides' values were calculated beforehand in the DFT code, with the same PAW files. A threshold shift is the vacuum step of a blank, which is the same stack with a layer of HfO₂, less this stack's.", "check_against_measurements": "This method missed its check: for six elements, differences between mean shifts were 0.32 V off, where 0.25 was allowed and predicting no change gives 0.44. That supports a large change's direction, and not its size. The other quantities are unchecked. No measured shift was compared for Nb. No measured shift was compared for Zr.", "limits": "There is no silicon channel, gate metal or fixed charge, and the layer was put at the interface by hand. The potentials have no explicit long-range electrostatics. PET-MAD's energies favour large dipoles more than r²SCAN's do, so it probably exaggerates differences between layers. The slab's free faces can set its gap. The melt's height is fixed by an assumed volume for each oxide, which the added thickness mostly repeats.", "note": "This is one small glass. Its step scatters from glass to glass by 0.6 to 1.2 V, depending on the layer, so only the mean of many is a prediction. A state's shares are as the DFT code divides it among the atoms, and another division would give other shares.", "zero_of_the_shifts": "The blank only adds HfO₂ to HfO₂, which should shift nothing, yet its vacuum step lies 0.26 ± 0.05 V from that of the stack with no layer, for an unknown cause. So the zero of these shifts is unsure by about that much, and those from the blank were mostly more negative than the measured ones. This layer's mean shift is negative from the blank and positive from the stack with no layer, so the calculation doesn't show which way it moves a threshold.", "threshold_shift_of_all_cells_V": {"mean": -0.156, "standard_error": 0.06, "cells": 126, "mean_from_the_stack_with_no_layer": 0.112}, "r2SCAN": {"vacuum_step_hafnia_less_silica_eV": -1.154, "slab_gap_eV": 3.522, "highest_filled_state_shares": {"O": 0.95, "Si": 0.0, "Hf": 0.03, "Nb": 0.01, "Zr": 0.0}, "lowest_empty_state_shares": {"O": 0.33, "Si": 0.0, "Hf": 0.07, "Nb": 0.6, "Zr": 0.0}, "threshold_shift_V": -0.668, "largest_force_left_eV_per_angstrom": 0.027, "dopants": {"Nb": {"effective_coordination_number": 4.49, "oxygen_bond_angstrom": 1.909, "share_of_its_oxygens_on_Si": 0.07, "share_of_its_oxygens_on_Hf": 0.79}, "Zr": {"effective_coordination_number": 5.22, "oxygen_bond_angstrom": 2.094, "share_of_its_oxygens_on_Si": 0.27, "share_of_its_oxygens_on_Hf": 0.45}}, "Si_O_Si_bridges": 43, "oxygens_on_one_Si": 10, "O_O_bonds": 0}, "structure_from_the_learned_potentials": {"cell_angstrom": [10.5, 10.5, 30.0], "elements": "O O Si O O O O O O Si Si Si Si O O Si O Si O O O Si Si O O Si O O Si O O O O Si O Si Si O O Si O O O O O O O O Si O O O Si O O O O Si Si Si Si O Si Si O O O O O Si O O Hf O O Hf O Hf Hf O O O Hf Hf O O Hf O Hf O Hf O O O Hf O Hf O O O O O Hf O O O O O O O O O O O O O O O O Hf O O Hf Hf O O O Hf O O Hf Hf O O O Hf O O Hf Hf O Hf Hf Hf O O O O O O Nb Nb O Nb Zr O O O O O Nb O O Nb O O O O O Nb Zr", "tags": "110010010100100011101110111010101001111001101001011001010110000100111010212121212121211122222212111112212222111211112111111211222211222212212122111111111111111111111111111", "positions_angstrom": [[8.256, 5.353, 18.92], [4.645, 8.566, 10.141], [0.344, 5.976, 6.409], [9.718, 9.804, 5.598], [2.786, 2.951, 12.702], [4.152, 6.838, 8.096], [7.251, 0.693, 5.482], [8.9, 4.615, 12.047], [0.529, 8.757, 7.716], [7.381, 10.132, 12.912], [0.458, 9.596, 9.088], [3.5, 6.407, 6.669], [5.592, 5.624, 11.921], [6.832, 5.11, 6.959], [0.654, 3.058, 8.141], [5.507, 4.121, 6.828], [7.078, 0.078, 9.887], [9.704, 8.572, 11.485], [8.154, 5.463, 9.448], [6.113, 8.684, 8.102], [1.195, 2.637, 10.56], [5.157, 3.302, 9.921], [8.447, 5.802, 11.023], [4.323, 5.068, 6.212], [1.7, 0.007, 18.613], [1.975, 9.556, 11.56], [0.596, 8.985, 12.253], [5.189, 3.599, 8.336], [0.221, 2.084, 9.41], [5.562, 2.706, 5.956], [7.02, 6.288, 11.588], [8.28, 10.356, 7.685], [5.069, 1.916, 14.86], [6.818, 10.139, 8.368], [4.544, 0.043, 5.566], [2.566, 2.188, 11.327], [0.13, 2.636, 17.39], [5.918, 9.393, 12.5], [9.673, 9.286, 10.024], [5.759, 1.071, 6.119], [3.595, 9.379, 7.716], [4.705, 6.927, 12.222], [6.597, 2.642, 10.315], [9.48, 6.137, 7.339], [1.1, 2.672, 18.755], [8.721, 3.647, 7.689], [3.735, 7.748, 5.707], [1.759, 9.153, 9.989], [0.486, 8.895, 6.082], [9.169, 1.932, 9.992], [9.552, 6.977, 11.228], [1.92, 6.02, 6.887], [4.563, 8.34, 8.52], [7.9, 7.407, 14.545], [1.916, 9.595, 5.637], [5.044, 4.726, 10.704], [0.292, 7.362, 5.513], [4.729, 8.498, 11.776], [7.683, 1.456, 10.537], [8.717, 0.44, 6.214], [3.476, 9.358, 6.088], [0.119, 4.393, 5.93], [10.071, 3.192, 6.924], [9.196, 4.105, 13.576], [9.642, 1.796, 6.212], [0.574, 0.648, 8.712], [3.26, 8.935, 12.303], [3.884, 2.381, 10.354], [5.641, 4.652, 13.244], [8.234, 5.179, 7.826], [8.508, 9.072, 12.413], [5.866, 0.78, 7.715], [6.575, 5.916, 22.991], [4.835, 5.555, 18.954], [4.826, 7.029, 22.7], [4.796, 0.62, 16.462], [6.574, 4.543, 24.464], [4.756, 4.241, 20.383], [1.328, 3.252, 24.092], [3.153, 4.625, 14.953], [3.077, 4.543, 24.462], [6.509, 0.435, 20.832], [8.326, 8.502, 24.087], [4.763, 9.47, 20.375], [1.329, 9.758, 22.505], [3.13, 1.568, 17.074], [2.987, 1.666, 19.114], [9.988, 5.679, 20.87], [3.075, 5.916, 22.989], [3.076, 9.793, 24.463], [10.076, 0.669, 22.987], [10.076, 4.546, 24.464], [3.076, 2.102, 24.518], [6.576, 7.352, 24.516], [3.039, 6.853, 19.179], [1.328, 4.507, 22.508], [6.48, 1.49, 19.091], [6.591, 5.629, 20.892], [2.92, 3.165, 20.539], [6.89, 3.139, 20.275], [2.966, 6.562, 17.127], [8.324, 4.507, 22.509], [8.326, 3.252, 24.091], [8.338, 7.896, 19.075], [10.076, 2.104, 24.516], [3.075, 7.352, 24.514], [4.826, 1.781, 22.701], [10.076, 7.355, 24.515], [4.782, 8.019, 18.915], [1.275, 5.521, 19.018], [2.949, 8.441, 20.608], [8.324, 9.757, 22.503], [10.179, 8.378, 20.631], [10.245, 0.268, 20.798], [9.822, 6.454, 17.062], [3.042, 0.43, 20.801], [8.326, 7.032, 22.7], [3.122, 5.654, 20.866], [6.89, 6.606, 17.135], [8.377, 4.988, 16.792], [9.801, 3.175, 20.546], [4.821, 0.252, 18.71], [8.379, 9.499, 20.36], [6.576, 0.666, 22.991], [1.274, 8.055, 18.849], [3.349, 9.679, 16.117], [10.075, 9.795, 24.457], [1.327, 8.502, 24.088], [4.826, 9.754, 22.506], [1.328, 1.784, 22.7], [6.493, 6.91, 19.258], [10.142, 6.891, 19.168], [4.827, 4.505, 22.506], [6.577, 2.102, 24.517], [6.577, 9.793, 24.462], [4.826, 8.5, 24.09], [8.093, 0.182, 18.711], [8.326, 1.783, 22.7], [3.076, 0.667, 22.992], [1.819, 3.066, 14.481], [1.326, 7.032, 22.699], [1.169, 4.134, 20.388], [10.075, 5.918, 22.992], [4.827, 3.251, 24.089], [10.224, 1.096, 16.898], [1.713, 1.095, 14.89], [0.556, 9.162, 15.827], [4.873, 7.214, 15.07], [8.609, 8.778, 16.474], [9.165, 3.347, 17.568], [8.367, 4.281, 20.512], [1.696, 10.498, 16.379], [6.125, 9.518, 16.398], [6.556, 7.813, 15.734], [8.253, 0.168, 16.51], [7.934, 3.07, 13.955], [0.114, 3.388, 13.566], [7.638, 1.032, 12.102], [4.797, 2.718, 19.017], [6.589, 4.24, 16.054], [1.254, 9.56, 20.276], [7.637, 10.498, 14.468], [2.236, 0.631, 11.636], [6.17, 3.377, 14.518], [6.537, 8.437, 20.657], [1.35, 6.896, 14.767], [6.646, 1.477, 17.028], [9.143, 5.172, 14.842], [0.928, 3.427, 16.26], [3.063, 6.419, 15.354], [9.91, 7.521, 15.392]]}, "structure_after_r2SCAN": {"cell_angstrom": [10.5, 10.5, 30.0], "elements": "O O Si O O O O O O Si Si Si Si O O Si O Si O O O Si Si O O Si O O Si O O O O Si O Si Si O O Si O O O O O O O O Si O O O Si O O O O Si Si Si Si O Si Si O O O O O Si O O Hf O O Hf O Hf Hf O O O Hf Hf O O Hf O Hf O Hf O O O Hf O Hf O O O O O Hf O O O O O O O O O O O O O O O O Hf O O Hf Hf O O O Hf O O Hf Hf O O O Hf O O Hf Hf O Hf Hf Hf O O O O O O Nb Nb O Nb Zr O O O O O Nb O O Nb O O O O O Nb Zr", "tags": "110010010100100011101110111010101001111001101001011001010110000100111010212121212121211122222212111112212222111211112111111211222211222212212122111111111111111111111111111", "positions_angstrom": [[7.958, 5.297, 18.677], [4.591, 8.564, 10.128], [0.344, 5.976, 6.409], [9.718, 9.804, 5.598], [2.773, 2.923, 12.662], [4.152, 6.838, 8.096], [7.251, 0.693, 5.482], [8.769, 4.58, 11.948], [0.529, 8.757, 7.716], [7.273, 10.108, 12.813], [0.458, 9.596, 9.088], [3.5, 6.407, 6.669], [5.528, 5.591, 11.867], [6.832, 5.11, 6.959], [0.654, 3.058, 8.141], [5.507, 4.121, 6.828], [7.068, 0.075, 9.88], [9.648, 8.577, 11.446], [8.119, 5.487, 9.42], [6.113, 8.684, 8.102], [1.2, 2.619, 10.543], [5.136, 3.274, 9.903], [8.367, 5.822, 10.991], [4.323, 5.068, 6.212], [1.429, -0.04, 18.334], [1.926, 9.534, 11.557], [0.523, 9.005, 12.224], [5.189, 3.599, 8.336], [0.216, 2.08, 9.404], [5.562, 2.706, 5.956], [6.928, 6.311, 11.518], [8.28, 10.356, 7.685], [4.883, 1.81, 14.606], [6.818, 10.139, 8.368], [4.544, 0.043, 5.566], [2.569, 2.15, 11.294], [-0.156, 2.585, 17.177], [5.831, 9.347, 12.439], [9.645, 9.275, 9.982], [5.759, 1.071, 6.119], [3.595, 9.379, 7.716], [4.599, 6.864, 12.157], [6.593, 2.656, 10.293], [9.48, 6.137, 7.339], [0.822, 2.617, 18.523], [8.721, 3.647, 7.689], [3.735, 7.748, 5.707], [1.735, 9.122, 9.988], [0.486, 8.895, 6.082], [9.162, 1.924, 9.984], [9.485, 6.977, 11.231], [1.92, 6.02, 6.887], [4.563, 8.34, 8.52], [7.674, 7.3, 14.323], [1.916, 9.595, 5.637], [4.974, 4.7, 10.656], [0.292, 7.362, 5.513], [4.642, 8.44, 11.751], [7.667, 1.465, 10.509], [8.717, 0.44, 6.214], [3.476, 9.358, 6.088], [0.119, 4.393, 5.93], [10.071, 3.192, 6.924], [9.092, 4.046, 13.457], [9.642, 1.796, 6.212], [0.574, 0.648, 8.712], [3.181, 8.866, 12.306], [3.891, 2.316, 10.323], [5.612, 4.585, 13.154], [8.234, 5.179, 7.826], [8.44, 9.082, 12.352], [5.866, 0.78, 7.715], [6.252, 5.85, 22.721], [4.507, 5.509, 18.683], [4.503, 6.964, 22.43], [4.536, 0.527, 16.208], [6.25, 4.478, 24.193], [4.452, 4.196, 20.11], [1.004, 3.187, 23.821], [2.922, 4.667, 14.818], [2.754, 4.478, 24.192], [6.176, 0.368, 20.57], [8.003, 8.437, 23.817], [4.45, 9.421, 20.11], [1.005, 9.692, 22.234], [2.875, 1.539, 16.784], [2.705, 1.62, 18.837], [9.673, 5.617, 20.61], [2.751, 5.85, 22.719], [2.752, 9.728, 24.193], [9.753, 0.604, 22.717], [9.752, 4.48, 24.194], [2.753, 2.037, 24.248], [6.253, 7.287, 24.246], [2.723, 6.822, 18.924], [1.004, 4.442, 22.237], [6.179, 1.438, 18.836], [6.268, 5.554, 20.618], [2.635, 3.104, 20.277], [6.615, 3.064, 20.014], [2.651, 6.639, 16.874], [8.001, 4.442, 22.238], [8.003, 3.186, 23.821], [8.026, 7.838, 18.837], [9.753, 2.039, 24.245], [2.752, 7.286, 24.244], [4.503, 1.715, 22.431], [9.753, 7.29, 24.245], [4.47, 7.979, 18.665], [0.972, 5.481, 18.759], [2.631, 8.38, 20.361], [8.001, 9.692, 22.233], [9.876, 8.316, 20.397], [9.942, 0.213, 20.519], [9.557, 6.409, 16.855], [2.73, 0.374, 20.528], [8.002, 6.966, 22.43], [2.795, 5.583, 20.596], [6.613, 6.53, 16.897], [8.124, 4.938, 16.593], [9.526, 3.112, 20.301], [4.522, 0.209, 18.439], [8.061, 9.414, 20.117], [6.252, 0.601, 22.721], [0.948, 8.033, 18.595], [3.081, 9.628, 15.839], [9.752, 9.73, 24.187], [1.004, 8.437, 23.817], [4.502, 9.688, 22.236], [1.004, 1.718, 22.43], [6.176, 6.853, 19.004], [9.835, 6.842, 18.926], [4.504, 4.44, 22.235], [6.253, 2.037, 24.247], [6.253, 9.728, 24.192], [4.503, 8.434, 23.82], [7.799, 0.114, 18.498], [8.002, 1.718, 22.43], [2.752, 0.601, 22.721], [1.677, 3.036, 14.365], [1.002, 6.967, 22.429], [0.897, 4.089, 20.128], [9.752, 5.852, 22.721], [4.504, 3.186, 23.819], [9.961, 1.049, 16.684], [1.426, 1.04, 14.637], [0.267, 9.116, 15.612], [4.649, 7.235, 14.869], [8.32, 8.688, 16.245], [8.884, 3.287, 17.383], [8.088, 4.201, 20.254], [1.42, 10.445, 16.12], [5.873, 9.452, 16.247], [6.348, 7.778, 15.522], [8.021, 0.1, 16.36], [7.877, 2.978, 13.87], [0.032, 3.377, 13.373], [7.565, 1.028, 12.062], [4.513, 2.675, 18.757], [6.363, 4.116, 15.904], [0.943, 9.515, 20.002], [7.432, 10.479, 14.366], [2.241, 0.595, 11.603], [6.073, 3.224, 14.364], [6.216, 8.365, 20.409], [1.098, 6.889, 14.488], [6.399, 1.425, 16.792], [9.006, 5.132, 14.687], [0.651, 3.383, 16.063], [2.814, 6.468, 15.112], [9.661, 7.44, 15.162]]}, "run_times": ["melt and quench of 2 cells with the learned potential PET-MAD, 64 runs (171 atoms): 4,089 to 6,558 s each on 4 vCPUs (AMD EPYC).", "r²SCAN relaxation, 128 runs (171 atoms): 105 to 1,025 s each on 16 vCPUs (AMD EPYC, Intel Xeon).", "HSE06 single point, 4 runs (171 atoms): 503 to 756 s each on 16 vCPUs (AMD EPYC)."]}